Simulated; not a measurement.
{"formula": "RbAg2CuTe2", "space_group": "C2/m", "property": "Bader charges", "method": {"name": "r²SCAN+rVV10, with Bader's analysis of the density", "program": "our DFT code", "known_error": "In our tests on over 100 crystals, our DFT code's and VASP's mean charges of an element differed by 0.01 e in the median, and by about 0.3 e at most, in perchlorates, where our DFT code's match a calculation with all the electrons."}, "notes": ["A Bader charge is not an oxidation state: in a salt it's usually smaller, and in an alloy it also counts how the atoms share the space.", "Our own script averages the atoms' charges, and gives any maximum of the density on a bond between two like atoms of a non-metal or metalloid to those atoms.", "The values leave out spin–orbit coupling.", "The remaining notes are on the crystal's structure and ground state.", "r²SCAN+rVV10 puts Cu's and Ag's filled d levels too high, so such a compound's gap is typically 0.6 to 1.1 eV too narrow, and can close."], "values": {"mean_charges_e": {"Rb": 0.79, "Ag": 0.11, "Cu": 0.2, "Te": -0.61}, "mean_basin_volumes_Å3": {"Rb": 28.7, "Ag": 20.5, "Cu": 15.6, "Te": 38.1}}, "structure": {"cell": {"a": 18.035, "b": 4.354, "c": 8.986, "beta": 113.71}, "sites": [["Rb", "4i", 0.1312, 0, 0.041], ["Ag", "4i", 0.3047, 0, 0.5413], ["Ag", "4i", 0.4173, 0, 0.3874], ["Cu", "4i", 0.0857, 0, 0.4134], ["Te", "4i", 0.2011, 0, 0.7064], ["Te", "4i", 0.4737, 0, 0.7576]], "relaxed_in": "r²SCAN+rVV10", "starting_structure": "a calculated one, made by putting other elements into a structure from the Materials Project or the Crystallography Open Database and relaxing it with the learned potential PET-OMat"}, "ground_state": {"method": "r²SCAN+rVV10", "program": "our DFT code", "energy_above_hull_meV_per_atom": 18, "magnetic_order": "none"}, "run_times": {"this_property": ["Our DFT code, r²SCAN+rVV10 single point with Bader charges (12 atoms, 135 k-points): 22 s on 16 vCPUs (Intel Xeon)."]}}